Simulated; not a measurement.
{"material": "amorphous SiO₂/largely crystalline HfO₂ with an oxide layer of Al, at 10.9×10¹⁴ cations/cm²", "family": "thinner and thicker dipole layers between amorphous silica and largely crystalline hafnia", "design": {"dopant": "Al", "codopant": null, "share": 50, "cations": 12}, "added_cations_1e14_per_cm2": {"Al": 10.88}, "method": "Learned potentials made this structure. NEP89 quenched the two films, and PET-MAD relaxed them, and then, with every mass set to 25 u, melted the middle of the stack at 5000 K, held it at 3200 K for 4.5 ps, cooled it to 1400 K in 9 ps and then to 100 K, and relaxed it. r²SCAN at 500 eV (PAW, Γ point, dipole correction) then relaxed it for up to 12 steps, towards 0.12 eV/Å. Atoms tagged 0 stayed where the potentials put them, and those tagged 2 moved as one body. The undoped stacks' and crystalline oxides' values were calculated beforehand in the DFT code, with the same PAW files. A threshold shift is the vacuum step of a blank, which is the same stack with a layer of HfO₂, less this stack's. The blank's layer has as many cations as this one. What HSE06 adds to the blank is taken from a blank with eight. No cell was tested for whether bonds still join the silica to the hafnia.", "check_against_measurements": "At this dose the method failed its check. With La, Al and Y, mean shifts from the blank were 0.37 V off, where predicting no shift gives 0.29, though the three came out in the measured order. From the stack with no layer, which wasn't the check's zero, they were 0.20 V off. The measured values were interpolated or scaled from other doses, and the other elements and quantities are unchecked at this one. Measured with Al alone, in other stacks: +40 mV for each 10¹⁴/cm² (Suarez-Segovia et al., IEEE Electron Device Letters), and +0.12 V for 0.56 nm of its oxide (Zheng et al., IEEE Transactions on Electron Devices, 2022).", "limits": "There is no silicon channel, gate metal or fixed charge, and the layer was put at the interface by hand. The potentials have no explicit long-range electrostatics. PET-MAD's energies favour large dipoles more than r²SCAN's do, so it probably exaggerates differences between layers. The slab's free faces can set its gap. The melt's height is fixed by an assumed volume for each oxide, which the added thickness mostly repeats.", "note": "This is one small glass. Its step scatters from glass to glass by 0.6 to 1.2 V, depending on the layer, so only the mean of many is a prediction. A state's shares are as the DFT code divides it among the atoms, and another division would give other shares.", "zero_of_the_shifts": "The blank only adds HfO₂ to HfO₂, which should shift nothing, yet its vacuum step lies 0.41 ± 0.05 V from that of the stack with no layer, for an unknown cause. So the zero of these shifts is unsure by about that much, and those from the blank were mostly more negative than the measured ones.", "threshold_shift_of_all_cells_V": {"mean": 0.295, "standard_error": 0.088, "cells": 125, "mean_from_the_stack_with_no_layer": 0.718}, "r2SCAN": {"vacuum_step_hafnia_less_silica_eV": -3.009, "slab_gap_eV": 3.237, "highest_filled_state_shares": {"O": 0.96, "Si": 0.02, "Hf": 0.0, "Al": 0.02}, "lowest_empty_state_shares": {"O": 0.4, "Si": 0.0, "Hf": 0.6, "Al": 0.0}, "threshold_shift_V": 1.656, "largest_force_left_eV_per_angstrom": 0.101, "dopants": {"Al": {"effective_coordination_number": 4.22, "oxygen_bond_angstrom": 1.805, "share_of_its_oxygens_on_Si": 0.51, "share_of_its_oxygens_on_Hf": 0.49}}, "Si_O_Si_bridges": 38, "oxygens_on_one_Si": 21, "O_O_bonds": 0}, "structure_from_the_learned_potentials": {"cell_angstrom": [10.5, 10.5, 29.0], "elements": "O O O O Si Si O Si Si Si Si O O Si O O O O Si O O O Si O O O Si Si O Si Si Si Si O O O O Si O O O Si O Si O O O O Si O O O O O O Si Si O Si O O O O O Si O O O O Si O O Hf O O O O O O O O O O O O O O Hf O Hf O Hf O O Hf O O O O O Hf Hf O Hf O O O O O Hf O Hf Hf Hf O Hf O Hf O Hf O O O O O O Hf Hf Hf O Hf O O O Hf Hf Hf O O O O Hf Hf O Al O Al O O O Al O O Al O O O Al O O O O O Al Al Al Al Al O Al Al O O O", "tags": "111001101011111101001001001001000101011101111011100000110100111010100101112111121122211222112212121121212222222112221212121211122212112121121112111111111111111111111111111111", "positions_angstrom": [[1.529, 4.155, 11.241], [3.705, 7.74, 18.035], [9.626, 3.328, 15.349], [1.158, 9.436, 7.228], [10.282, 9.322, 8.034], [7.022, 4.48, 11.465], [2.012, 8.714, 11.393], [3.871, 9.848, 6.542], [0.867, 4.277, 12.715], [7.702, 5.45, 6.493], [4.241, 0.086, 9.379], [3.89, 7.005, 10.462], [1.25, 6.542, 10.383], [7.032, 9.681, 19.14], [3.708, 0.149, 10.914], [0.043, 2.919, 12.985], [6.388, 6.367, 6.294], [3.392, 2.273, 12.594], [8.786, 3.986, 8.886], [4.925, 8.612, 6.372], [10.27, 4.496, 9.284], [4.45, 1.598, 8.863], [5.206, 7.167, 7.055], [8.112, 9.793, 10.677], [5.641, 7.363, 8.62], [8.546, 9.056, 5.454], [2.486, 7.186, 11.246], [4.771, 2.083, 7.35], [7.656, 3.997, 5.759], [1.187, 5.015, 9.865], [1.164, 9.407, 5.616], [3.706, 4.853, 7.95], [9.131, 0.048, 5.857], [4.813, 4.919, 9.12], [3.899, 6.18, 7.014], [7.945, 3.765, 10.286], [9.299, 10.493, 7.486], [9.663, 2.135, 14.097], [7.258, 9.572, 13.507], [6.283, 7.072, 13.966], [9.624, 7.906, 7.573], [0.763, 9.743, 11.126], [10.248, 9.548, 12.338], [6.527, 9.904, 10.771], [5.724, 9.943, 9.386], [0.422, 7.996, 5.208], [2.61, 0.168, 13.787], [6.369, 5.85, 10.861], [5.228, 6.342, 9.833], [3.931, 3.467, 7.118], [6.352, 2.299, 7.218], [4.395, 0.877, 6.307], [0.125, 0.099, 5.15], [2.744, 9.601, 5.357], [10.439, 0.893, 14.713], [2.841, 0.83, 12.153], [9.46, 7.758, 5.938], [8.598, 7.405, 12.238], [7.792, 2.586, 6.564], [8.871, 6.288, 5.717], [7.995, 4.923, 12.725], [6.183, 0.714, 11.661], [5.827, 0.055, 18.185], [8.246, 1.367, 5.575], [5.986, 8.434, 13.151], [8.867, 2.793, 7.775], [1.708, 4.477, 14.176], [2.251, 5.004, 8.649], [7.91, 5.144, 8.099], [8.995, 6.148, 13.057], [3.472, 9.816, 8.13], [0.182, 9.527, 9.604], [1.882, 2.182, 18.356], [6.554, 8.16, 18.539], [1.498, 9.41, 23.847], [0.654, 0.562, 18.094], [1.093, 7.636, 18.218], [6.276, 4.313, 18.182], [5.719, 6.06, 19.868], [6.74, 5.912, 23.85], [3.229, 9.356, 20.1], [3.69, 4.679, 17.899], [1.812, 7.66, 22.03], [9.555, 9.415, 23.797], [9.552, 5.919, 23.805], [8.461, 2.452, 20.273], [0.67, 5.572, 16.414], [5.592, 0.662, 23.418], [4.342, 4.17, 21.837], [8.184, 5.916, 22.328], [3.229, 0.624, 18.261], [4.749, 7.852, 19.811], [4.342, 0.662, 21.832], [7.068, 4.164, 22.034], [7.248, 6.203, 18.419], [7.067, 0.664, 22.034], [3.201, 5.921, 20.146], [4.298, 5.922, 23.795], [0.48, 5.843, 19.899], [1.095, 4.041, 18.349], [5.596, 4.164, 23.422], [4.578, 0.751, 19.744], [7.066, 7.664, 22.036], [4.74, 4.239, 19.679], [1.815, 0.662, 22.03], [9.594, 0.664, 21.844], [9.554, 2.414, 23.799], [6.741, 9.414, 23.85], [1.813, 4.166, 22.024], [2.93, 9.412, 22.314], [4.299, 9.415, 23.787], [9.842, 0.564, 19.756], [1.984, 9.45, 18.293], [0.35, 0.662, 23.425], [9.594, 4.166, 21.845], [5.592, 7.663, 23.422], [0.519, 2.242, 19.96], [0.35, 4.163, 23.426], [3.364, 7.23, 15.253], [0.348, 7.661, 23.428], [0.484, 9.379, 19.895], [1.496, 5.909, 23.848], [8.389, 9.174, 20.121], [1.497, 2.416, 23.841], [5.834, 2.361, 19.647], [3.279, 2.549, 20.009], [5.091, 4.147, 16.426], [2.933, 5.914, 22.317], [8.182, 9.414, 22.326], [4.3, 2.415, 23.786], [9.936, 3.984, 19.721], [6.741, 2.414, 23.846], [4.78, 9.42, 15.973], [6.795, 4.237, 15.292], [8.184, 2.414, 22.324], [9.977, 7.6, 19.662], [2.931, 2.415, 22.312], [4.352, 2.337, 16.65], [9.067, 7.402, 17.82], [9.595, 7.661, 21.844], [2.131, 9.771, 16.105], [2.009, 5.867, 18.49], [5.53, 0.871, 16.289], [4.342, 7.662, 21.834], [8.14, 3.574, 16.402], [6.086, 8.487, 11.533], [4.785, 3.002, 13.337], [10.477, 5.62, 12.789], [7.073, 2.12, 16.847], [8.254, 5.372, 16.795], [7.045, 6.018, 15.137], [4.27, 4.437, 14.514], [8.065, 0.502, 18.714], [9.63, 6.401, 16.409], [8.457, 5.861, 20.016], [2.708, 6.454, 12.661], [8.843, 6.478, 14.728], [8.627, 9.1, 12.179], [5.849, 9.609, 20.351], [8.872, 3.327, 18.084], [5.842, 6.423, 16.527], [8.207, 1.778, 13.64], [5.915, 3.565, 12.17], [0.843, 3.924, 15.715], [1.553, 0.74, 15.243], [3.367, 9.208, 14.733], [7.442, 2.294, 18.717], [3.097, 5.79, 14.174], [1.384, 0.739, 11.434], [6.826, 0.857, 13.228], [4.597, 7.702, 16.479], [5.569, 1.563, 14.312], [4.527, 8.981, 13.457], [1.652, 2.381, 16.211]]}, "structure_after_r2SCAN": {"cell_angstrom": [10.5, 10.5, 29.0], "elements": "O O O O Si Si O Si Si Si Si O O Si O O O O Si O O O Si O O O Si Si O Si Si Si Si O O O O Si O O O Si O Si O O O O Si O O O O O O Si Si O Si O O O O O Si O O O O Si O O Hf O O O O O O O O O O O O O O Hf O Hf O Hf O O Hf O O O O O Hf Hf O Hf O O O O O Hf O Hf Hf Hf O Hf O Hf O Hf O O O O O O Hf Hf Hf O Hf O O O Hf Hf Hf O O O O Hf Hf O Al O Al O O O Al O O Al O O O Al O O O O O Al Al Al Al Al O Al Al O O O", "tags": "111001101011111101001001001001000101011101111011100000110100111010100101112111121122211222112212121121212222222112221212121211122212112121121112111111111111111111111111111111", "positions_angstrom": [[1.694, 3.941, 11.065], [3.984, 7.343, 17.585], [9.96, 3.013, 15.017], [1.158, 9.436, 7.228], [10.282, 9.322, 8.034], [7.001, 4.453, 11.364], [1.928, 8.585, 11.502], [3.871, 9.848, 6.542], [1.074, 3.836, 12.544], [7.702, 5.45, 6.493], [4.362, 0.047, 9.278], [3.843, 7.002, 10.427], [1.192, 6.423, 10.427], [7.292, 9.304, 18.648], [3.963, -0.087, 10.846], [0.374, 2.399, 12.737], [6.388, 6.367, 6.294], [3.489, 2.081, 12.402], [8.786, 3.986, 8.886], [4.925, 8.612, 6.372], [10.271, 4.446, 9.29], [4.45, 1.598, 8.863], [5.206, 7.167, 7.055], [8.267, 9.33, 10.227], [5.641, 7.363, 8.62], [8.546, 9.056, 5.454], [2.444, 7.083, 11.23], [4.771, 2.083, 7.35], [7.656, 3.997, 5.759], [1.2, 4.926, 9.836], [1.164, 9.407, 5.616], [3.706, 4.853, 7.95], [9.131, 0.048, 5.857], [4.807, 4.921, 9.124], [3.899, 6.18, 7.014], [7.997, 3.761, 10.293], [9.299, 10.493, 7.486], [9.91, 1.744, 13.859], [7.351, 9.373, 13.137], [6.333, 6.969, 13.601], [9.624, 7.906, 7.573], [0.819, 9.713, 11.046], [10.157, 9.779, 12.142], [6.742, 9.74, 10.356], [5.861, 9.965, 9.048], [0.422, 7.996, 5.208], [2.751, -0.093, 13.538], [6.327, 5.823, 10.846], [5.197, 6.358, 9.814], [3.931, 3.467, 7.118], [6.352, 2.299, 7.218], [4.395, 0.877, 6.307], [0.125, 0.099, 5.15], [2.744, 9.601, 5.357], [10.506, 0.459, 14.582], [3.01, 0.61, 11.983], [9.46, 7.758, 5.938], [9.134, 7.233, 12.038], [7.792, 2.586, 6.564], [8.871, 6.288, 5.717], [7.882, 5.007, 12.695], [6.616, 0.586, 11.256], [6.08, -0.296, 17.716], [8.246, 1.367, 5.575], [6.041, 8.308, 12.764], [8.867, 2.793, 7.775], [1.963, 4.085, 13.942], [2.251, 5.004, 8.649], [7.91, 5.144, 8.099], [9.23, 5.938, 12.884], [3.472, 9.816, 8.13], [0.283, 9.432, 9.562], [2.217, 1.807, 17.832], [6.786, 7.82, 18.018], [1.762, 9.036, 23.338], [0.952, 0.223, 17.64], [1.366, 7.282, 17.818], [6.632, 3.955, 17.832], [5.996, 5.728, 19.404], [7.004, 5.538, 23.341], [3.489, 8.99, 19.631], [4.03, 4.365, 17.438], [2.076, 7.286, 21.521], [9.819, 9.041, 23.288], [9.816, 5.545, 23.296], [8.689, 2.088, 19.787], [1.013, 5.417, 15.941], [5.856, 0.288, 22.91], [4.606, 3.795, 21.328], [8.448, 5.541, 21.819], [3.525, 0.198, 17.74], [5.023, 7.494, 19.323], [4.606, 0.288, 21.323], [7.332, 3.79, 21.525], [7.535, 5.866, 17.952], [7.331, 0.289, 21.525], [3.444, 5.516, 19.656], [4.562, 5.548, 23.286], [0.734, 5.382, 19.28], [1.33, 3.644, 17.534], [5.86, 3.79, 22.913], [4.837, 0.38, 19.259], [7.33, 7.29, 21.528], [5.01, 3.912, 19.224], [2.079, 0.288, 21.521], [9.858, 0.29, 21.335], [9.818, 2.039, 23.29], [7.005, 9.04, 23.341], [2.077, 3.792, 21.515], [3.194, 9.037, 21.805], [4.563, 9.041, 23.278], [10.1, 0.275, 19.218], [2.225, 9.08, 17.868], [0.614, 0.288, 22.916], [9.858, 3.792, 21.336], [5.856, 7.289, 22.914], [0.793, 1.979, 19.425], [0.614, 3.789, 22.917], [3.616, 6.903, 14.95], [0.612, 7.287, 22.919], [0.708, 9.059, 19.426], [1.76, 5.534, 23.339], [8.632, 8.79, 19.633], [1.761, 2.042, 23.332], [6.076, 1.982, 19.192], [3.538, 2.166, 19.512], [5.507, 3.707, 16.076], [3.197, 5.54, 21.808], [8.446, 9.04, 21.817], [4.564, 2.04, 23.277], [10.121, 3.61, 19.123], [7.005, 2.039, 23.337], [4.969, 9.071, 15.571], [7.208, 3.986, 14.987], [8.448, 2.039, 21.816], [10.251, 7.236, 19.198], [3.195, 2.041, 21.803], [4.471, 2.02, 16.343], [9.294, 7.141, 17.399], [9.859, 7.286, 21.335], [2.261, 9.32, 15.723], [2.282, 5.509, 17.928], [5.597, 0.525, 15.895], [4.606, 7.288, 21.325], [8.48, 3.206, 16.025], [6.162, 8.379, 11.152], [4.89, 2.755, 13.104], [10.489, 5.026, 12.674], [7.108, 1.89, 16.401], [8.874, 4.832, 16.766], [7.141, 5.682, 14.427], [4.54, 4.188, 14.269], [8.301, 0.115, 18.216], [9.897, 6.087, 16.071], [8.724, 5.53, 19.583], [2.693, 6.256, 12.581], [8.963, 6.248, 14.525], [8.749, 8.883, 11.838], [6.117, 9.249, 19.869], [9.198, 2.581, 17.577], [6.204, 6.05, 16.073], [8.401, 1.588, 13.444], [6.0, 3.41, 12.001], [1.122, 3.592, 15.566], [1.671, 0.335, 14.938], [3.489, 8.812, 14.413], [7.642, 1.874, 18.239], [3.236, 5.456, 13.967], [1.606, 0.622, 11.187], [7.058, 0.694, 12.887], [4.939, 7.335, 16.053], [5.731, 1.319, 13.955], [4.561, 8.772, 13.058], [1.918, 1.939, 15.758]]}, "run_times": ["melt and quench of 2 cells with the learned potential PET-MAD, 64 runs (174 atoms): 3,056 to 6,190 s each on 4 vCPUs (AMD EPYC).", "r²SCAN relaxation, 128 runs (174 atoms): 103 to 1,002 s each on 16 vCPUs (AMD EPYC, Intel Xeon).", "HSE06 single point, 4 runs (174 atoms): 357 to 930 s each on 16 vCPUs (AMD EPYC, Intel Xeon)."]}